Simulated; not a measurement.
{"formula": "MgZr2Cu6", "space_group": "P6/mmm", "property": "optical response and colour of a metal", "method": {"name": "r²SCAN", "program": "dft", "known_error": "In our tests on 21 metals, its reflectance near 633 nm missed the measured one by 4 percentage points in the median, but by 19 to 28 in copper, TiN and AuAl₂, and in an earlier test by 38 in VN."}, "notes": ["The spectrum is that of independent particles, without local fields or spin–orbit coupling. The free electrons' damping isn't calculated, but taken as 0.1 eV. The transitions between bands are smeared by 0.1 eV, and their lifetimes, which would smooth peaks and dips, are left out.", "A reflectance is a flat surface's at normal incidence, and the colour is that of its mirror reflection in daylight. They and ε are means over polarisations. The film is free-standing and has that mean ε, and the sunlight is AM1.5G. The sphere is far smaller than the wavelength, and a value for a range is a mean over photon energy. The dip is the lowest clear local minimum from 390 to 750 nm, and its place is only rough.", "r²SCAN puts the filled d bands of Cu too high, so any transitions from them begin too low, in a true metal by some tenths of an eV.", "The lowest plasmon is taken as the first energy at which ε₁ rises through zero with an ε₂ under 2, or under 5 if that zero is sharp. The strongest peak of energy loss can lie far higher. Over 8 eV ε₁ often grazes zero, so the plasmon can be many eV wide, and another zero could have counted. Its energy hasn't been tested against measurement."], "structure": {"cell": {"a": 7.405, "c": 2.82}, "sites": [["Mg", "1a", 0, 0, 0], ["Zr", "2c", "1/3", "2/3", 0], ["Cu", "6k", 0.3294, 0, 0.5]], "relaxed_in": "r²SCAN", "starting_structure": "a calculated one from the Alexandria database"}, "values": {"unscreened_plasma_energy_of_free_electrons_eV": 4.78, "least_unscreened_plasma_energy_over_polarisations_eV": 4.17, "polarisation_of_plasmon_and_onset": "along c", "lowest_plasmon_eV": 13.96, "interband_onset_eV": null, "reflectance_percent": {"450 nm": 53, "550 nm": 56, "633 nm": 65, "650 nm": 67}, "permittivity_at_633_nm": {"ε1": -10, "ε2": 15}, "dip_in_reflectance": {"wavelength_nm": 520, "reflectance_percent": 50}, "interband_ε2": {"0.5 eV": 100, "0.75 eV": 63, "1 eV": 49, "1.25 eV": 38, "1.5 eV": 25, "2 eV": 14, "3 eV": 12, "5 eV": 6.9}, "plasmonic_quality_−ε1/ε2_at_633_nm": 0.69, "colour_CIELAB": {"L*": 80, "a*": 7, "b*": 4, "C*": 8}, "sunlight_absorbed_by_an_opaque_piece_percent": 33, "daylight_through_a_10_nm_film_percent": 31, "width_of_hyperbolic_range_eV": 0.0, "absorption_of_a_small_sphere_in_water_um2_per_um3": {"400 to 700 nm": 18, "700 to 1350 nm": 3.9}, "mean_interband_ε2_from_800_to_2500_nm": 51}, "ground_state": {"method": "r²SCAN", "program": "dft", "energy_above_hull_meV_per_atom": 109, "magnetic_order": "none"}, "notes_on_the_results": {"notes": ["The free electrons' plasma energy is 4.78 eV (4.2 across c and 5.8 along c). The plasmon is given for light polarised along c, where the crystal conducts best. With the transitions between bands, the lowest plasmon lies at 13.96 eV, where that polarisation's ε₁ rises through zero and ε₂, with the free electrons' part, is 0.72.", "For light polarised along c, the ε₂ of the transitions between bands is already over 1 at 0.3 eV, the lowest energy that is looked at, so no onset is given. A clear window, in which it stays under 1 just above the plasmon, is looked for only where the plasmon lies under 5 eV.", "At 633 nm, by axis, ε is −7.6 + 12i across c and −16 + 20i along c. Depending on the polarisation, it reflects 61% across c and 71% along c, a contrast of 10 points.", "Between 0.5 and 5 eV, a small sphere of it in water absorbs with its most prominent peak at 2.31 eV, where its cross-section for each volume is 22 μm² per μm³ and ε is −2.1 + 9.3i for the polarisation that absorbs most. By 5 eV that cross-section has risen further, to 77. The sphere's plasmon needs ε₁ near −3.5 and a small ε₂.", "From 2.48 eV to 2.92 eV, ε₁ is negative for one polarisation and positive for another. But to count as hyperbolic it has to be larger in size than ε₂ in both, and no such range is 0.05 eV wide. Within that stretch it comes nearest at 2.72 eV, where ε is 1.4 + 12i across c and −13 + 14i along c."]}, "run_times": {"this_property": ["r²SCAN single point with independent-particle optics (9 atoms, 540 k-points, 129 bands, k·p interpolation between the k-points): 80 s on 4 vCPUs (AMD EPYC)."]}}